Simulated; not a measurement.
{"series": "tmm* → CH2CCH2* + CH2* (tmm is trimethylenemethane, C4H6), on the clean faces of conductors", "what_changes": "the face", "about": "These values are gathered from the members' own records, and the series may have further members that aren't given here. A pair of members is compared in the methods that have both. The methods disagree on it if two put it in opposite orders, each by more than any stated margin, and it's otherwise too close to tell if one is within that margin. Signs are counted likewise. A percentage is null where the mean size is within the margin. Agreement between methods doesn't show that they're right.", "quantities": [{"quantity": "the reaction's energy, in eV", "methods_and_checks": ["Plane-wave PAW DFT. rev-vdW-DF2 made the structures and vibrations, from starts that learned potentials proposed, and r²SCAN+rVV10, optB88-vdW and RPBE are single points on those structures. optB88-vdW is close kin to rev-vdW-DF2, so their agreement shows little, and RPBE has no dispersion, so it binds large fragments too weakly. A star marks what is adsorbed. Each fragment is alone in its cell on a clean face, where a film that grows is crowded and rough. Energies are electronic, with no zero-point energy unless they say so. Against 9 binding energies of H, O and small molecules on Ru, Rh and Ir, derived from measurements, the mean absolute error was 0.33 eV (29% of the mean size) in rev-vdW-DF2, 0.49 (43%) in r²SCAN+rVV10, 0.33 (29%) in optB88-vdW and 0.29 (25%) in RPBE. In rev-vdW-DF2, all of them were too strong. RPBE's error is mostly that of NH₃ and two alkanes, which it binds too weakly or not at all. In rev-vdW-DF2, 7 differences between them of over 0.2 eV (0.61 on average) were 25% off, and 100% had the right sign. So rev-vdW-DF2 missed our pass mark (0.2 eV and 25%, with differences under 50% off and 85% right in sign). Trends between faces are barely tested. No measured case had a halogen, a precursor or a large ligand, or was on Mo or a compound."], "members": [{"member": "Cu(111)", "rev-vdW-DF2": 1.87, "r²SCAN+rVV10": 1.76, "optB88-vdW": 1.94, "RPBE": 1.92}, {"member": "HfN(100)", "rev-vdW-DF2": 1.45, "r²SCAN+rVV10": 1.23, "optB88-vdW": 1.34, "RPBE": 1.35}, {"member": "NiAl(100)", "rev-vdW-DF2": 0.24, "r²SCAN+rVV10": 0.26, "optB88-vdW": 0.16, "RPBE": 0.2}], "agreement": {"margin": 0.05, "all methods but RPBE": {"on_each_member's_sign": {"agree": 3, "disagree": 0}, "on_each_pair's_order": {"agree": 3, "disagree": 0}}, "all methods": {"on_each_member's_sign": {"agree": 3, "disagree": 0}, "on_each_pair's_order": {"agree": 3, "disagree": 0}}, "r²SCAN+rVV10 against rev-vdW-DF2": {"on_each_member's_sign": {"agree": 3, "disagree": 0}, "on_each_pair's_order": {"agree": 3, "disagree": 0}, "mean_difference": -0.103, "mean_absolute_difference_as_percent_of_the_mean_size": 9.8, "mean_absolute_difference_in_changes_between_members_as_percent_of_their_mean_size": 14.7}, "optB88-vdW against rev-vdW-DF2": {"on_each_member's_sign": {"agree": 3, "disagree": 0}, "on_each_pair's_order": {"agree": 3, "disagree": 0}, "mean_difference": -0.04, "mean_absolute_difference_as_percent_of_the_mean_size": 7.3, "mean_absolute_difference_in_changes_between_members_as_percent_of_their_mean_size": 11.0}, "RPBE against rev-vdW-DF2": {"on_each_member's_sign": {"agree": 3, "disagree": 0}, "on_each_pair's_order": {"agree": 3, "disagree": 0}, "mean_difference": -0.03, "mean_absolute_difference_as_percent_of_the_mean_size": 5.3, "mean_absolute_difference_in_changes_between_members_as_percent_of_their_mean_size": 9.2}}}, {"quantity": "the barrier, as the rise from the reactants to the highest of them, the top and the products, in eV", "methods_and_checks": ["Plane-wave PAW DFT. rev-vdW-DF2 made the structures and vibrations, from starts that learned potentials proposed, and r²SCAN+rVV10, optB88-vdW and RPBE are single points on those structures. optB88-vdW is close kin to rev-vdW-DF2, so their agreement shows little, and RPBE has no dispersion, so it binds large fragments too weakly. A star marks what is adsorbed. Each fragment is alone in its cell on a clean face, where a film that grows is crowded and rough. Energies are electronic, with no zero-point energy unless they say so. Against 15 barriers of small molecules on Ru, Rh, Ir and NiAl, derived from measurements (three are those of functionals that match molecular beams, one of them RPBE), the mean absolute error was 0.41 eV (46% of the mean size) in rev-vdW-DF2, 0.50 (55%) in r²SCAN+rVV10, 0.35 (39%) in optB88-vdW and 0.16 (18%) in RPBE. On average rev-vdW-DF2 put the 7 from the gas 0.56 eV (77%) too low, the 5 splittings on the surface 0.29 eV (31%) too low and the 3 recombinations 0.28 eV (22%) too high. In rev-vdW-DF2, 29 differences between them of over 0.2 eV (0.87 on average) were 58% off, and 86% had the right sign. So rev-vdW-DF2 missed our pass mark (0.2 eV and 25%, with differences under 50% off and 85% right in sign). RPBE met it. Trends between faces are barely tested. No measured case had a halogen, a precursor or a large ligand, or was on Mo or a silicide."], "members": [{"member": "Cu(111)", "note": "On a rigid slab the saddle has no imaginary mode, so its lowest one is left out of the rates.", "rev-vdW-DF2": 2.02, "r²SCAN+rVV10": 1.95, "optB88-vdW": 2.1, "RPBE": 2.14}, {"member": "HfN(100)", "rev-vdW-DF2": 2.09, "r²SCAN+rVV10": 1.99, "optB88-vdW": 2.05, "RPBE": 2.14}, {"member": "NiAl(100)", "rev-vdW-DF2": 2.05, "r²SCAN+rVV10": 2.2, "optB88-vdW": 2.0, "RPBE": 2.13}], "agreement": {"margin": 0.05, "all methods but RPBE": {"on_each_member's_sign": {"agree": 3, "disagree": 0}, "on_each_pair's_order": {"agree": 0, "disagree": 1, "too_close_to_tell": 2}}, "all methods": {"on_each_member's_sign": {"agree": 3, "disagree": 0}, "on_each_pair's_order": {"agree": 0, "disagree": 1, "too_close_to_tell": 2}}, "r²SCAN+rVV10 against rev-vdW-DF2": {"on_each_member's_sign": {"agree": 3, "disagree": 0}, "on_each_pair's_order": {"agree": 0, "disagree": 0, "too_close_to_tell": 3}, "mean_difference": -0.00667, "mean_absolute_difference_as_percent_of_the_mean_size": 5.2, "mean_absolute_difference_in_changes_between_members_as_percent_of_their_mean_size": null}, "optB88-vdW against rev-vdW-DF2": {"on_each_member's_sign": {"agree": 3, "disagree": 0}, "on_each_pair's_order": {"agree": 0, "disagree": 0, "too_close_to_tell": 3}, "mean_difference": -0.00333, "mean_absolute_difference_as_percent_of_the_mean_size": 2.8, "mean_absolute_difference_in_changes_between_members_as_percent_of_their_mean_size": null}, "RPBE against rev-vdW-DF2": {"on_each_member's_sign": {"agree": 3, "disagree": 0}, "on_each_pair's_order": {"agree": 0, "disagree": 0, "too_close_to_tell": 3}, "mean_difference": 0.0833, "mean_absolute_difference_as_percent_of_the_mean_size": 4.1, "mean_absolute_difference_in_changes_between_members_as_percent_of_their_mean_size": null}}}]}